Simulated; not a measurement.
{"formula": "HfTaMn2Ir2Al2", "space_group": "P-4m2", "property": "altermagnetism and spin splitting", "method": {"name": "r²SCAN", "program": "dft", "known_error": "Its classing of a given order agreed with a second analysis for all 137 antiferromagnets in our tests, so it is as sure as the calculated order and structure."}, "notes": ["In the calculated order, spins are opposed in half of the Mn–Mn pairs at 4.37 Å and in all at 4.42 Å. The real crystal's pattern can be another.", "The values leave out spin–orbit coupling.", "The remaining notes are on the crystal's structure and ground state.", "r²SCAN can give a metal moments that are too large, or that the real one lacks, and can choose the wrong order."], "caution": "The crystal's structure or ground state is in some doubt; see the notes after the results.", "structure": {"cell": {"a": 4.418, "c": 6.269}, "sites": [["Hf", "1a", 0, 0, 0], ["Ta", "1c", 0.5, 0.5, 0.5], ["Mn", "2g", 0, 0.5, 0.2566], ["Ir", "2g", 0, 0.5, 0.7423], ["Al", "1b", 0.5, 0.5, 0], ["Al", "1d", 0, 0, 0.5]], "relaxed_in": "r²SCAN", "starting_structure": "a calculated one from the Open Quantum Materials Database"}, "values": {"is_altermagnet": false, "largest_spin_moment_within_a_sphere_μB": 3.46, "best_other_order_less_best_altermagnet_meV_per_magnetic_atom": -4.1}, "ground_state": {"method": "r²SCAN", "program": "dft", "energy_above_hull_meV_per_atom": 64, "magnetic_order": "antiferromagnetic"}, "notes_on_the_results": {"notes": ["It isn't an altermagnet, since a translation takes one spin's atoms to the other's, which makes the two spins' bands the same at every k-point. Of the orders that were searched, the best altermagnet lies 4.1 meV per Mn higher. That compares the best order of each sort on the structure and k-points of the search's rougher runs, and so leaves out what each gains by relaxing. The two oppose about the same shares of the near pairs of spins, so a list of orders by those shares may show them as one.", "The remaining notes are on the crystal's structure and ground state.", "In its magnetic order, a distortion strains the crystal by up to 0.4%, which is averaged out in the structure that is given."]}}